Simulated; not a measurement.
{"formula": "YRuO3", "space_group": "Pnma", "property": "surface energy and band edges", "of": {"face": "(0 1 0)", "terminations": ["YO, with O at 1.44 Å beneath it as cut", "O, with Ru at 0.44 Å beneath it as cut"]}, "method": {"name": "r²SCAN on a slab", "program": "dft", "known_error": "Magnets with a gap are untested, and on ten faces of other crystals ionisation energies were on average 0.8 eV too low in r²SCAN and 0.4 eV off in HSE06, and up to 1.7 and 1.1 too low."}, "notes": ["The slab was started in the crystal's magnetic order, and no other was tried at the face.", "The band edges given are the crystal's own.", "The surface stress is rough: in our test on one face of a metal, it went from 0.8 to 1.9 N/m with the mesh and the thickness.", "The moments are sizes, for each element's outermost atoms, however deep those lie. Each is within a sphere whose radius is about 0.4 of its atom's shortest bond, so a change in that bond at the face changes the value by that alone.", "The cut breaks 19.7 Y–O (2.27 to 2.63 Å) and 6.6 Ru–O (2.02 Å) bonds per nm², for the two new faces together.", "The slab's two sides differ, so its energy and stress are their means, and any pair of numbers is in the order of the terminations.", "The slab's atoms weren't shaken in DFT, so any distortion that orders the orbitals at the face may have been missed. In our tests with a U on six faces whose ions have a choice of orbitals, shaking lowered two surface energies, by 12 and 23%.", "The slab is bare and stoichiometric. A learned potential (PET-OMat) chose its cut and starting positions, from which r²SCAN relaxed it, with its middle held. A reconstruction may have been missed.", "The remaining notes are on the crystal's structure and ground state.", "r²SCAN can choose the wrong magnetic order, or give one to a crystal that really has none."], "caution": "Some of these results are doubtful; see the notes after them.", "values": {"mean_surface_energy_J_per_m2": 1.72, "ionisation_energy_eV": [2.94, 5.2], "electron_affinity_eV": [2.63, 4.89], "work_function_eV": [2.82, 5.08], "mean_tensile_surface_stress_averaged_over_directions_N_per_m": 2.3, "outer_atoms_move_out_from_slab_middle_A": [{"Y": -0.3, "O": 0.2}, {"O": 0.07}], "moment_within_spheres_of_topmost_atoms_μB": [{"Ru": 0.28}, {"Ru": 0.07}], "their_moment_within_spheres_in_the_crystal_μB": [{"Ru": 0.58}, {"Ru": 0.58}]}, "structure": {"cell": {"a": 5.897, "b": 7.504, "c": 5.168}, "sites": [["Y", "4c", 0.0809, 0.25, 0.4678], ["Ru", "4a", 0, 0, 0], ["O", "4c", 0.4403, 0.25, 0.6303], ["O", "8d", 0.1877, 0.5583, 0.6774]], "relaxed_in": "r²SCAN", "starting_structure": "a calculated one from the Materials Cloud three-dimensional crystals database, as copied in the data set Massive Atomic Diversity", "slab": {"atoms": 60, "thickness_A": 22.5, "surface_cell": {"a": 5.17, "b": 5.9, "gamma": 90.0}}}, "ground_state": {"method": "r²SCAN", "program": "dft", "energy_above_hull_meV_per_atom": 76, "magnetic_order": "antiferromagnetic"}, "notes_on_the_results": {"notes": ["The slab has no gap. That may be because its faces have states of their own or charge passes between them, but also because its d or f electrons have filled other orbitals than in the crystal, so all its values are doubtful.", "A calculation of the band edges in HSE06 failed.", "The remaining notes are on the crystal's structure and ground state.", "Without a U, the gap in r²SCAN of a compound with moments on an open d shell can be several times too narrow.", "The ground state leaves out spin–orbit coupling, which is strong on Ru, and can change or remove the moments, and with them the order and any gap."]}, "run_times": {"this_property": ["The learned potential PET-OMat, first guess at the structure, which DFT may not use (20 atoms): 13 s on 4 vCPUs (AMD EPYC).", "The learned potential PET-OMat, screening and relaxations of candidate slabs, 4 runs: from 79 s (at most 96 atoms, 1 face) to 5.2 min (at most 200 atoms, 3 faces) on 16 vCPUs, summing to 12 min.", "r²SCAN single point, with its SCF unconverged (60 atoms, 30 k-points, spin-polarised, cell with vacuum): 14 min on 16 vCPUs (Intel Xeon).", "r²SCAN single point (60 atoms, 30 k-points, spin-polarised, cell with vacuum): 13 min on 32 vCPUs (AMD EPYC).", "r²SCAN single point, 14 runs (spin-polarised): from 19 s (20 atoms, 144 k-points) to 35 min (60 atoms, 110 k-points, cell with vacuum) on 16 vCPUs, summing to 83 min.", "r²SCAN relaxation in a fixed cell, 7 runs (spin-polarised, cell with vacuum): from 4.5 min (40 atoms, 15 k-points, 7 steps) to 21 min (40 atoms, 12 k-points, 9 steps) on 16 vCPUs, summing to 84 min.", "HSE06 single point with band energies (20 atoms, 36 k-points, bands at 6 k-points, spin-polarised): 4.0 min on 16 vCPUs (AMD EPYC).", "r²SCAN single point with band energies (20 atoms, 36 k-points, bands at 1 k-point, spin-polarised): 26 s on 4 vCPUs (AMD EPYC).", "r²SCAN single point with band energies, 3 runs (spin-polarised): from 17 s (20 atoms, 96 k-points, bands at 1 k-point) to 16 min (60 atoms, 20 k-points, bands at 29 k-points, cell with vacuum) on 16 vCPUs, summing to 26 min.", "HSE06 single point, unfinished (40 atoms, 16 k-points, spin-polarised, cell with vacuum): 6.7 h on 16 vCPUs (AMD EPYC).", "HSE06 single point, 2 runs (40 atoms, spin-polarised, cell with vacuum): 40 min (9 k-points) and 44 min (12 k-points) on 16 vCPUs (AMD EPYC).", "Together these used 195 vCPU-hours.", "These runs were for 3 cuts of its faces together."]}}